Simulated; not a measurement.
{"formula": "SrAuSi3", "space_group": "I4mm", "property": "sound speeds, the Debye temperature, and rough estimates of the thermal conductivity", "method": {"name": "Christoffel's equation for sound, starting from the crystal as relaxed in BEEF-vdW", "program": "VASP 6.6.1", "run_in": "BEEF-vdW", "by_quantity": ["Debye temperature, longitudinal speed of sound, transverse speed of sound: BEEF-vdW, from the elastic constants"], "in_general": "The elastic constants, from strained cells in the ground state's own method, give the speeds and the Debye temperature. Cahill's model gives the conductivity of a glass, and Slack's formula a rough one for the crystal, with no scattering calculated and the anharmonicity guessed from Poisson's ratio. In our test on 51 measured crystals, with r²SCAN's elastic constants, Slack's was typically off by a factor of 2.6, either way. The ground state's own program gives the stresses. Our own scripts fit the elastic constants to them, and apply the published formulas."}, "values": {"longitudinal_sound_speed_of_a_polycrystal_in_km/s": 4.54, "shear_sound_speed_of_a_polycrystal_in_km/s": 2.46, "Debye_mean_of_the_sound_speeds_in_km/s": 2.73, "highest_sound_speed_in_any_direction_in_km/s": 4.73, "lowest_sound_speed_in_any_direction_in_km/s": 2.19, "acoustic_impedance_of_a_polycrystal_in_MRayl": 28.1, "Debye_temperature_from_the_elastic_constants_in_K": 301, "least_lattice_thermal_conductivity_at_300_K_by_Cahill's_model_in_W/(m_K)": 0.67, "lattice_thermal_conductivity_at_300_K_by_Slack's_formula_in_W/(m_K)": null}, "structure": {"cell": {"a": 4.463, "c": 9.956}, "sites": [["Sr", "2a", 0, 0, 0], ["Au", "2a", 0, 0, 0.369], ["Si", "2a", 0, 0, 0.625], ["Si", "4b", 0, 0.5, 0.2427]], "relaxed_in": "BEEF-vdW", "starting_structure": "a calculated one from the Materials Project"}, "notes_on_the_results": {"notes": ["Sound, from the elastic constants by VASP's BEEF-vdW: in a polycrystal 4.54 km/s lengthwise and 2.46 in shear, from a bulk modulus of 77.6 GPa, a shear modulus of 37.4 GPa and a density of 6.18 g/cm³. Its acoustic impedance is 28.1 MRayl.", "The three waves' speeds in km/s are 4.34, 2.82 and 2.23 along a; 4.51, 2.82 and 2.82 along c. Over all directions they range from 2.19 to 4.73.", "Debye temperature: 301 K, from a mean speed of 2.73 km/s, which is over the single crystal's directions and weights the slowest waves most.", "Cahill's model gives 0.67 W/(m K) at 300 K for the conductivity that its lattice would have as a glass, which is roughly the least that it could have.", "In BEEF-vdW it is a metal, whose electrons carry and scatter heat, so Slack's estimate is left out."]}, "run_times": {"this_calculation": ["The learned potential PET-OMat, finite-difference Hessian to precondition DFT's relaxation, 4 runs (5 atoms): 12 to 13 s each on 4 vCPUs (AMD EPYC), summing to 50 s.", "VASP, BEEF-vdW relaxation in a fixed cell for the elastic constants, 4 runs (5 atoms, 15×15×15 k-mesh, 3 steps): 5.1 to 21 min each on 16 vCPUs, summing to 46 min.", "Together these used 12 vCPU-hours."]}}